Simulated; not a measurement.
{"formula": "C2H8AgClN2O4", "space_group": "P2_1/c", "property": "band gap", "method": {"name": "HSE06, without phonons or spin–orbit coupling, but for the values that name the coupling", "program": "dft", "known_error": "In our tests on crystals other than halides to which it gave 4 to 6 eV, HSE06 missed 14 measured band gaps by 0.4 eV on average, nearly always too narrow, and 28 edges of absorption by as much, either way."}, "notes": ["Coordinates of k are in the reciprocal axes of the conventional cell."], "values": {"band_gap_eV": 5.15, "gap_type": "indirect", "valence_top_at": "Γ", "conduction_bottom_at": "zone-boundary point k = (0.5, 0, 0)", "least_direct_gap_eV": 5.23, "least_direct_gap_at": "zone-boundary point k = (0.5, 0, 0)", "band_gap_with_spin_orbit_eV": 5.13}, "structure": {"cell": {"a": 8.41, "b": 9.639, "c": 9.71, "beta": 124.12}, "sites": [["Ag", "4e", 0.1829, 0.0846, 0.1202], ["C", "4e", 0.3488, 0.1659, 0.9166], ["C", "4e", 0.3647, 0.1874, 0.477], ["O", "4e", 0.0525, 0.6518, 0.9652], ["O", "4e", 0.1836, 0.7048, 0.2481], ["O", "4e", 0.3004, 0.6804, 0.6065], ["O", "4e", 0.3696, 0.5813, 0.1742], ["N", "4e", 0.1852, 0.0903, 0.8996], ["N", "4e", 0.2037, 0.0992, 0.3512], ["H", "4e", 0.06, 0.1295, 0.801], ["H", "4e", 0.078, 0.1367, 0.3296], ["H", "4e", 0.1907, 0.5102, 0.3696], ["H", "4e", 0.219, 0.0043, 0.4033], ["H", "4e", 0.336, 0.1652, 0.798], ["H", "4e", 0.371, 0.1875, 0.5928], ["H", "4e", 0.4801, 0.1113, 0.0077], ["H", "4e", 0.4983, 0.1428, 0.5037], ["Cl", "4e", 0.2271, 0.6897, 0.1226]], "relaxed_in": "r²SCAN+rVV10", "starting_structure": "a measured one from the Crystallography Open Database"}, "ground_state": {"method": "r²SCAN+rVV10", "program": "dft", "energy_above_hull_meV_per_atom": 617, "band_gap_eV": 3.99, "magnetic_order": "none"}, "notes_on_the_results": {"notes": ["The gap with spin–orbit coupling is HSE06's, less the 0.02 eV that the coupling takes from the gap in r²SCAN on this structure.", "The remaining notes are on the crystal's structure and ground state.", "Its volume ends 7% smaller than in the measured structure from which it began. The calculation leaves out thermal and zero-point expansion."]}, "run_times": {"this_property": ["HSE06 single point with band energies (72 atoms, 8 k-points, bands at 4 k-points): 31 s on 32 vCPUs (AMD EPYC).", "r²SCAN single point, 2 runs (72 atoms): 11 s (16 k-points) and 21 s (60 k-points) on 16 vCPUs (AMD EPYC).", "r²SCAN single point with band energies, 3 runs (72 atoms, 16 k-points): from 16 s (bands at 10 k-points) to 27 s (bands at 69 k-points) on 16 vCPUs (AMD EPYC), summing to 62 s.", "r²SCAN+SOC single point with band energies (72 atoms, 16 k-points, with a search for the band edges over many further k-points): 45 s on 16 vCPUs (AMD EPYC).", "Together these used 54 vCPU-minutes.", "Of these, the runs added for a study of the band edges with spin–orbit coupling (methods run: r²SCAN, r²SCAN+SOC) used 37 vCPU-minutes.", "A calculation may also rest on runs that weren't added for it."]}}